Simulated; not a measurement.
{"material": "amorphous SiO₂/largely crystalline HfO₂ with an oxide layer of 75% Ba and 25% Gd", "family": "dipole layers between amorphous silica and largely crystalline hafnia", "design": {"dopant": "Gd", "codopant": "Ba", "share": 75}, "added_cations_1e14_per_cm2": {"Ba": 5.44, "Gd": 1.81}, "method": "Learned potentials made this structure. NEP89 quenched the two films, and PET-MAD relaxed them, and then, with every mass set to 25 u, melted the middle of the stack at 5000 K, held it at 3200 K for 4.5 ps, cooled it to 1400 K in 9 ps and then to 100 K, and relaxed it. r²SCAN in VASP at 420 eV (PAW, Γ point, dipole correction) then relaxed it for up to 12 steps, towards 0.12 eV/Å. Atoms tagged 0 stayed where the potentials put them, and those tagged 2 moved as one body. A threshold shift is the vacuum step of a blank, which is the same stack with a layer of HfO₂, less this stack's. The learned potential is poor for open 4f shells, so it melted Y in place of Gd, and only the DFT relaxation tells the two apart. There Gd is trivalent, with its 4f electrons held in the core, so their levels are left out of the gap. Our DFT code has no PAW file of Eu, Gd or Yb with 4f in the core, so VASP calculated these cells. The undoped ones are our DFT code's.", "check_against_measurements": "This method missed its check: for six elements, differences between mean shifts were 0.32 V off, where 0.25 was allowed and predicting no change gives 0.44. That supports a large change's direction, and not its size. The other quantities are unchecked. No measured shift was compared for Ba. Measured with Gd alone, in other stacks: about −0.35 V from a cap of unknown dose, though +0.11 V without the gate's silicon overlayer (Caraveo-Frescas et al., Applied Physics Letters, 2012).", "limits": "There is no silicon channel, gate metal or fixed charge, and the layer was put at the interface by hand. The potentials have no explicit long-range electrostatics. PET-MAD's energies favour large dipoles more than r²SCAN's do, so it probably exaggerates differences between layers. The slab's free faces can set its gap. The melt's height is fixed by an assumed volume for each oxide, which the added thickness mostly repeats.", "note": "This is one small glass. Its step scatters from glass to glass by 0.6 to 1.2 V, depending on the layer, so only the mean of many is a prediction. A state's shares are of its weight inside VASP's PAW spheres, and another division would give other shares.", "zero_of_the_shifts": "The blank only adds HfO₂ to HfO₂, which should shift nothing, yet its vacuum step lies 0.26 ± 0.05 V from that of the stack with no layer, for an unknown cause. So the zero of these shifts is unsure by about that much, and those from the blank were mostly more negative than the measured ones.", "threshold_shift_of_all_cells_V": {"mean": -1.005, "standard_error": 0.079, "cells": 126, "mean_from_the_stack_with_no_layer": -0.74}, "r2SCAN": {"vacuum_step_hafnia_less_silica_eV": 0.245, "slab_gap_eV": 3.297, "highest_filled_state_shares": {"O": 0.91, "Si": 0.0, "Hf": 0.06, "Ba": 0.0, "Gd": 0.02}, "lowest_empty_state_shares": {"O": 0.58, "Si": 0.36, "Hf": 0.0, "Ba": 0.05, "Gd": 0.0}, "threshold_shift_V": -0.993, "largest_force_left_eV_per_angstrom": 0.378, "dopants": {"Ba": {"effective_coordination_number": 5.08, "oxygen_bond_angstrom": 2.684, "share_of_its_oxygens_on_Si": 0.48, "share_of_its_oxygens_on_Hf": 0.65}, "Gd": {"effective_coordination_number": 5.32, "oxygen_bond_angstrom": 2.247, "share_of_its_oxygens_on_Si": 0.27, "share_of_its_oxygens_on_Hf": 0.82}}, "Si_O_Si_bridges": 43, "oxygens_on_one_Si": 10, "O_O_bonds": 0}, "structure_from_the_learned_potentials": {"cell_angstrom": [10.5, 10.5, 29.0], "elements": "O Si Si O Si Si O O O O O O O O Si Si O Si O O Si O Si O O O O O O O O O Si Si Si Si O Si O O O O O O O O O Si Si Si O O Si O Si Si Si O O Si O Si O O O O O O O O Si O O O O Hf O Hf Hf O O Hf O O Hf O O O O O O O O O Hf O O O O Hf Hf O Hf Hf Hf O O Hf O Hf O O Hf Hf Hf O Hf O Hf Hf O Hf O O O O O O O O O O O O Hf O O Hf O O Hf Hf O O O O Ba Gd O O Ba Ba Ba Gd Ba O O O O Ba O", "tags": "00111101010010011110101010000111100000111001111110000100010111100000100121211221211121122222111212121221122221222221121211111112212111122221121211111111111111111", "positions_angstrom": [[3.792, 8.636, 7.414], [7.759, 6.128, 5.681], [9.378, 0.548, 10.628], [6.046, 9.114, 15.362], [0.037, 8.732, 8.741], [2.435, 8.895, 10.627], [2.529, 9.743, 5.485], [4.213, 5.464, 9.672], [0.84, 8.974, 7.288], [9.612, 7.354, 8.762], [9.82, 1.981, 7.816], [0.315, 0.647, 5.796], [1.172, 8.356, 9.803], [5.934, 2.507, 5.39], [5.158, 8.145, 8.155], [7.662, 8.704, 15.29], [7.306, 3.785, 11.514], [3.243, 0.887, 8.854], [5.687, 9.52, 12.351], [5.305, 6.587, 7.773], [1.39, 0.426, 12.621], [7.894, 6.068, 7.292], [6.086, 3.074, 12.425], [7.062, 10.428, 5.344], [4.6, 3.162, 11.774], [6.581, 5.103, 5.232], [7.075, 1.338, 7.542], [5.059, 8.904, 5.107], [7.426, 7.683, 5.272], [5.231, 8.037, 9.758], [3.143, 7.496, 11.056], [6.145, 0.52, 10.06], [7.912, 3.396, 10.05], [0.003, 4.905, 5.819], [1.467, 10.311, 6.569], [2.9, 5.617, 5.614], [6.392, 8.9, 7.412], [5.436, 4.038, 5.698], [6.242, 3.787, 13.825], [5.348, 6.524, 12.007], [6.562, 3.004, 9.281], [0.161, 3.307, 5.666], [8.515, 2.015, 5.493], [8.763, 4.737, 9.467], [1.972, 9.53, 12.015], [0.189, 0.837, 11.557], [2.938, 2.088, 9.93], [6.566, 0.119, 11.616], [6.102, 1.517, 8.78], [7.073, 1.446, 5.924], [10.377, 5.223, 7.418], [4.625, 1.343, 8.122], [3.629, 8.592, 5.778], [8.921, 2.12, 10.26], [6.535, 8.962, 5.773], [9.963, 1.967, 6.196], [4.356, 5.309, 8.037], [2.035, 3.986, 11.554], [9.2, 5.596, 5.098], [3.039, 2.781, 11.485], [3.221, 10.006, 9.716], [4.568, 6.799, 10.645], [9.751, 10.038, 9.373], [1.372, 5.433, 5.146], [4.016, 4.548, 5.027], [2.956, 5.472, 7.239], [5.168, 4.098, 7.313], [2.117, 0.875, 7.643], [1.1, 0.228, 14.156], [3.246, 7.139, 5.206], [9.157, 5.873, 8.271], [6.393, 1.479, 12.534], [4.332, 7.489, 23.973], [2.634, 1.521, 12.48], [0.834, 10.303, 23.929], [6.085, 5.046, 19.84], [5.809, 4.546, 17.844], [0.834, 3.683, 22.439], [4.334, 8.935, 22.451], [2.819, 1.573, 18.299], [6.086, 5.098, 21.957], [2.824, 5.19, 19.836], [9.489, 3.509, 18.461], [2.122, 9.481, 17.92], [4.333, 3.682, 22.441], [9.866, 6.448, 18.459], [5.602, 1.486, 18.715], [6.086, 10.348, 21.967], [0.833, 5.049, 23.914], [7.831, 10.302, 23.928], [7.836, 5.05, 23.914], [2.584, 5.097, 21.958], [7.738, 3.816, 20.403], [9.702, 9.426, 18.237], [2.426, 0.054, 19.617], [7.831, 2.245, 23.97], [5.285, 6.197, 15.045], [7.831, 7.49, 23.972], [0.604, 4.441, 16.635], [6.082, 6.345, 23.544], [9.892, 5.896, 16.228], [4.331, 2.243, 23.972], [0.834, 8.936, 22.454], [0.896, 2.942, 18.055], [0.786, 7.984, 18.44], [2.584, 2.568, 22.156], [9.584, 7.822, 22.162], [7.833, 8.936, 22.452], [9.582, 10.349, 21.972], [9.624, 0.1, 19.911], [6.082, 7.822, 22.161], [2.583, 10.349, 21.969], [9.583, 6.343, 23.544], [9.582, 1.101, 23.553], [2.583, 6.344, 23.544], [0.866, 9.138, 20.291], [9.367, 4.908, 19.8], [0.833, 2.245, 23.968], [6.21, 10.425, 19.771], [6.083, 1.097, 23.55], [8.054, 4.77, 15.802], [6.086, 4.552, 15.767], [2.21, 6.796, 18.93], [4.579, 6.32, 19.762], [0.879, 4.243, 20.189], [4.24, 9.729, 20.171], [0.133, 1.506, 16.92], [9.582, 2.57, 22.158], [4.337, 10.301, 23.925], [3.655, 8.385, 14.259], [4.334, 5.048, 23.914], [6.24, 9.16, 18.275], [2.746, 4.125, 18.153], [0.71, 1.305, 19.741], [5.428, 7.858, 13.73], [9.584, 5.097, 21.956], [6.081, 2.569, 22.157], [7.832, 3.684, 22.439], [2.584, 7.823, 22.161], [4.394, 3.728, 20.231], [4.372, 2.842, 18.073], [2.583, 1.1, 23.551], [7.913, 9.168, 20.4], [0.833, 7.489, 23.973], [8.121, 7.533, 16.346], [8.183, 10.36, 11.467], [8.273, 5.713, 13.113], [8.001, 7.967, 18.513], [7.666, 6.225, 19.692], [8.604, 10.008, 15.466], [0.789, 3.338, 9.14], [7.993, 1.93, 17.105], [4.287, 0.475, 14.682], [0.198, 10.049, 16.073], [2.193, 6.226, 13.69], [8.01, 1.036, 19.446], [10.35, 6.034, 14.312], [7.582, 7.958, 13.825], [0.576, 7.713, 16.436], [4.273, 7.806, 17.515], [5.004, 2.772, 16.129]]}, "structure_after_r2SCAN": {"cell_angstrom": [10.5, 10.5, 29.0], "elements": "O Si Si O Si Si O O O O O O O O Si Si O Si O O Si O Si O O O O O O O O O Si Si Si Si O Si O O O O O O O O O Si Si Si O O Si O Si Si Si O O Si O Si O O O O O O O O Si O O O O Hf O Hf Hf O O Hf O O Hf O O O O O O O O O Hf O O O O Hf Hf O Hf Hf Hf O O Hf O Hf O O Hf Hf Hf O Hf O Hf Hf O Hf O O O O O O O O O O O O Hf O O Hf O O Hf Hf O O O O Ba Gd O O Ba Ba Ba Gd Ba O O O O Ba O", "tags": "00111101010010011110101010000111100000111001111110000100010111100000100121211221211121122222111212121221122221222221121211111112212111122221121211111111111111111", "positions_angstrom": [[3.792, 8.636, 7.414], [7.759, 6.128, 5.681], [9.416, 0.595, 10.584], [6.166, 9.236, 15.2], [0.057, 8.724, 8.746], [2.438, 8.898, 10.627], [2.529, 9.743, 5.485], [4.223, 5.492, 9.669], [0.84, 8.974, 7.288], [9.61, 7.364, 8.736], [9.82, 1.981, 7.816], [0.315, 0.647, 5.796], [1.201, 8.317, 9.781], [5.934, 2.507, 5.39], [5.158, 8.145, 8.155], [7.781, 8.856, 15.038], [7.335, 3.848, 11.432], [3.245, 0.894, 8.844], [5.69, 9.628, 12.278], [5.305, 6.587, 7.773], [1.474, 0.54, 12.504], [7.894, 6.068, 7.292], [6.127, 3.176, 12.358], [7.062, 10.428, 5.344], [4.654, 3.256, 11.68], [6.581, 5.103, 5.232], [7.075, 1.338, 7.542], [5.059, 8.904, 5.107], [7.426, 7.683, 5.272], [5.262, 8.057, 9.746], [3.195, 7.547, 11.061], [6.176, 0.607, 10.049], [7.926, 3.419, 9.996], [0.003, 4.905, 5.819], [1.467, 10.311, 6.569], [2.9, 5.617, 5.614], [6.392, 8.9, 7.412], [5.436, 4.038, 5.698], [6.316, 3.966, 13.706], [5.446, 6.577, 11.97], [6.577, 3.068, 9.209], [0.161, 3.307, 5.666], [8.515, 2.015, 5.493], [8.782, 4.763, 9.448], [1.938, 9.586, 11.971], [0.252, 0.942, 11.453], [2.987, 2.156, 9.837], [6.605, 0.217, 11.598], [6.096, 1.571, 8.766], [7.073, 1.446, 5.924], [10.377, 5.223, 7.418], [4.625, 1.343, 8.122], [3.629, 8.592, 5.778], [8.922, 2.148, 10.21], [6.535, 8.962, 5.773], [9.963, 1.967, 6.196], [4.356, 5.309, 8.037], [2.032, 3.992, 11.391], [9.2, 5.596, 5.098], [3.103, 2.851, 11.379], [3.208, 10.026, 9.708], [4.593, 6.826, 10.652], [9.789, 10.038, 9.364], [1.372, 5.433, 5.146], [4.016, 4.548, 5.027], [2.956, 5.472, 7.239], [5.168, 4.098, 7.313], [2.117, 0.875, 7.643], [1.228, 0.478, 14.045], [3.246, 7.139, 5.206], [9.157, 5.873, 8.271], [6.442, 1.585, 12.509], [4.48, 7.764, 23.694], [2.767, 1.553, 12.324], [0.982, 10.578, 23.65], [6.259, 5.259, 19.589], [6.041, 4.661, 17.637], [0.982, 3.958, 22.16], [4.482, 9.21, 22.172], [2.928, 1.875, 18.085], [6.234, 5.373, 21.678], [2.982, 5.467, 19.579], [9.66, 3.899, 18.072], [2.208, 9.774, 17.674], [4.481, 3.957, 22.162], [10.02, 6.704, 18.249], [5.741, 1.738, 18.389], [6.234, 10.623, 21.688], [0.981, 5.324, 23.635], [7.979, 10.578, 23.649], [7.984, 5.325, 23.635], [2.732, 5.372, 21.679], [7.918, 4.051, 20.121], [9.837, 9.663, 18.001], [2.525, 0.339, 19.378], [7.979, 2.52, 23.69], [5.262, 6.388, 14.982], [7.979, 7.765, 23.693], [0.842, 4.725, 16.295], [6.23, 6.62, 23.265], [9.873, 6.032, 16.096], [4.479, 2.518, 23.693], [0.982, 9.212, 22.175], [1.064, 3.238, 17.764], [0.913, 8.231, 18.221], [2.732, 2.843, 21.877], [9.732, 8.097, 21.883], [7.981, 9.211, 22.174], [9.73, 10.624, 21.693], [9.748, 0.365, 19.662], [6.23, 8.097, 21.882], [2.731, 10.624, 21.69], [9.73, 6.618, 23.265], [9.73, 1.376, 23.274], [2.731, 6.62, 23.265], [0.998, 9.436, 20.033], [9.52, 5.16, 19.553], [0.981, 2.52, 23.689], [6.35, 10.737, 19.514], [6.231, 1.372, 23.272], [8.137, 4.936, 15.592], [6.149, 4.765, 15.585], [2.346, 7.12, 18.814], [4.763, 6.531, 19.4], [1.03, 4.497, 19.897], [4.368, 10.043, 19.866], [0.29, 1.801, 16.652], [9.73, 2.845, 21.879], [4.485, 10.576, 23.646], [3.742, 8.612, 14.234], [4.482, 5.324, 23.635], [6.371, 9.487, 18.027], [2.9, 4.443, 17.876], [0.808, 1.578, 19.448], [5.466, 8.0, 13.64], [9.732, 5.372, 21.677], [6.229, 2.844, 21.878], [7.98, 3.959, 22.16], [2.732, 8.098, 21.882], [4.534, 3.987, 19.97], [4.493, 3.109, 17.855], [2.731, 1.375, 23.272], [8.042, 9.473, 20.138], [0.981, 7.764, 23.694], [8.295, 7.708, 16.098], [8.217, 10.424, 11.437], [8.42, 5.86, 12.873], [8.094, 8.232, 18.272], [7.824, 6.447, 19.449], [8.714, 10.168, 15.165], [0.816, 3.388, 9.171], [8.13, 2.232, 16.853], [4.301, 0.637, 14.614], [0.298, 10.252, 15.891], [2.265, 6.378, 14.4], [8.154, 1.319, 19.165], [10.326, 6.274, 14.228], [7.61, 8.071, 13.598], [0.79, 7.867, 16.243], [4.388, 8.173, 17.363], [4.965, 3.083, 15.889]]}, "run_times": ["melt and quench of 2 cells with the learned potential PET-MAD, 64 runs (161 atoms): 1,948 to 7,378 s each on 4 vCPUs (AMD EPYC, Intel Xeon).", "r²SCAN relaxation in VASP, 126 runs (161 atoms): 1,208 to 7,001 s each on 16 vCPUs (AMD EPYC, Intel Xeon).", "HSE06 single point in VASP, 4 runs (161 atoms): 1,937 to 2,268 s each on 16 vCPUs (AMD EPYC)."]}